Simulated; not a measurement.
{"formula": "Pd3Au2In4", "space_group": "C2/m", "property": "optical response and colour of a metal", "method": {"name": "r²SCAN", "program": "dft", "known_error": "In our tests on 21 metals, its reflectance near 633 nm missed the measured one by 4 percentage points in the median, but by 19 to 28 in copper, TiN and AuAl₂, and in an earlier test by 38 in VN."}, "notes": ["The spectrum is that of independent particles, without local fields or spin–orbit coupling. The free electrons' damping isn't calculated, but taken as 0.1 eV. The transitions between bands are smeared by 0.1 eV, and their lifetimes, which would smooth peaks and dips, are left out.", "A reflectance is a flat surface's at normal incidence, and the colour is that of its mirror reflection in daylight. They and ε are means over polarisations. The film is free-standing and has that mean ε, and the sunlight is AM1.5G. The sphere is far smaller than the wavelength, and a value for a range is a mean over photon energy.", "r²SCAN puts the filled d bands of Au too high, so any transitions from them begin too low, in a true metal by some tenths of an eV.", "The lowest plasmon is taken as the first energy at which ε₁ rises through zero with an ε₂ under 2, or under 5 if that zero is sharp. The strongest peak of energy loss can lie far higher. Over 8 eV ε₁ often grazes zero, so the plasmon can be many eV wide, and another zero could have counted. Its energy hasn't been tested against measurement."], "values": {"unscreened_plasma_energy_of_free_electrons_eV": 5.85, "least_unscreened_plasma_energy_over_polarisations_eV": 4.94, "polarisation_of_plasmon_and_onset": "in the direction in which the crystal conducts best", "lowest_plasmon_eV": 11.7, "interband_onset_eV": null, "reflectance_percent": {"450 nm": 56, "550 nm": 63, "633 nm": 68, "650 nm": 69}, "permittivity_at_633_nm": {"ε1": -13, "ε2": 16}, "interband_ε2": {"0.5 eV": 89, "0.75 eV": 66, "1 eV": 39, "1.25 eV": 27, "1.5 eV": 22, "2 eV": 15, "3 eV": 10, "5 eV": 5.8}, "plasmonic_quality_−ε1/ε2_at_633_nm": 0.79, "colour_CIELAB": {"L*": 84, "a*": 1, "b*": 7, "C*": 8}, "sunlight_absorbed_by_an_opaque_piece_percent": 30, "daylight_through_a_10_nm_film_percent": 30, "width_of_hyperbolic_range_eV": 0.0, "absorption_of_a_small_sphere_in_water_um2_per_um3": {"400 to 700 nm": 19, "700 to 1350 nm": 3.9}, "mean_interband_ε2_from_800_to_2500_nm": 45}, "structure": {"cell": {"a": 10.011, "b": 3.313, "c": 10.723, "beta": 108.66}, "sites": [["Pd", "2a", 0, 0, 0], ["Pd", "4i", 0.3726, 0, 0.3876], ["Au", "4i", 0.33, 0, 0.7966], ["In", "4i", 0.0989, 0, 0.396], ["In", "4i", 0.3624, 0, 0.1249]], "relaxed_in": "r²SCAN", "starting_structure": "a calculated one from the Alexandria database"}, "ground_state": {"method": "r²SCAN", "program": "dft", "energy_above_hull_meV_per_atom": 66, "magnetic_order": "none"}, "notes_on_the_results": {"notes": ["The free electrons' plasma energy is 5.85 eV (6.7 at 28° from c, 5.8 along b and 4.9 at 47° from a). The plasmon is given for light polarised in the direction in which the crystal conducts best. With the transitions between bands, the lowest plasmon lies at 11.70 eV, where that polarisation's ε₁ rises through zero and ε₂, with the free electrons' part, is 1.3.", "For light polarised in the direction in which the crystal conducts best, the ε₂ of the transitions between bands is already over 1 at 0.3 eV, the lowest energy that is looked at, so no onset is given. A clear window, in which it stays under 1 just above the plasmon, is looked for only where the plasmon lies under 5 eV.", "At 633 nm, by axis, ε is −21 + 17i at 27° from c, −11 + 15i along b and −7.1 + 17i at 46° from a. Depending on the polarisation, the reflectance runs from 61 to 78%, a contrast of 16 points by the unrounded values.", "The absorption of a small sphere of it in water has no strong, clear peak between 0.5 and 5 eV, but rises to 87 μm² per μm³ by 5 eV. The sphere's plasmon needs ε₁ near −3.5 and a small ε₂."]}, "run_times": {"this_property": ["r²SCAN single point with independent-particle optics (9 atoms, 432 k-points, 139 bands, k·p interpolation between the k-points): 63 s on 16 vCPUs (AMD EPYC)."]}}